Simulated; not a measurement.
{"material": "amorphous La₀.₈Nb₀.₂O₁.₇ on GaN", "family": "amorphous insulators on GaN and silicon carbide", "design": {"channel": "GaN", "host": "La", "guest": "Nb", "share": 0.2, "nitrogen": 0}, "what": "one cell of amorphous La₀.₈Nb₀.₂O₁.₇", "formula": "La27Nb7O58", "method": "Quenched from the melt with the learned potential PET-MAD, which also gave the vibrations, and relaxed with its cell in r²SCAN (our DFT code). The gap with vibrations is from one snapshot, so its difference from the gap at rest is noisy. A gap is at Γ. It passes over one filled level for every 20 anions, and up to as many empty ones that are spread over fewer than ten atoms. The optical permittivity is from r²SCAN in VASP.", "check_against_measurements": {"summary": "Barriers for holes were compared with 18 photoemission values from three groups, mostly of simple oxides on GaN. A change of insulator within one group's values was 0.63 eV off, against 1.03 eV for predicting no change, but among the metal oxides alone it was hardly better than predicting no change. Barriers for electrons failed the same check (1.6 eV off, no better than no change), and oxynitrides, the interface's own dipole and the other properties are unchecked.", "properties": {"barrier for holes": {"bar": "missed, with an error in a change of 0.63 eV, where 0.5 was allowed and predicting no change gives 1.03", "least_change_taken_as_resolved": "0.65 eV"}}, "failed": {"barrier for electrons": "an error in a change of 1.63 eV, against a bar of 0.50 and 1.60 for predicting no change"}}, "known_limit": "Against 12 measured cases on GaN and SiC, ten of this method's conduction edges were within about 0.8 eV, as often high as low. MgO's was about 3 eV too low, and that of an oxide of Al and Ti 1.5 eV too high. So a change in the barrier for electrons between insulators was no better than predicting none.", "caveats": ["By our own rule, a cell is partly crystallised if its cations' strongest Bragg peak is over half a perfect crystal's. Glassy ones have 0.15 to 0.4 of it, and some lie between.", "The hybrid's gaps of these glasses can miss those of real films by about 2 eV either way. Silica's is 9.9 eV against a measured 8.9 (Afanas'ev and Stesmans, 2000), and MgO's barriers on GaN are 2.3 eV for holes and 0.1 for electrons, against a measured 1.2 and 2.8 (Supardan and colleagues, 2019)."], "quench_ps": 14.1, "partly_crystallised": false, "density_g_cm3": 5.5, "optical_permittivity_zz": 4.043, "gap_ev": {"r2scan": 4.0, "hse06": 5.057, "dielectric_dependent_pbe0": 5.789, "dielectric_dependent_pbe0_with_vibrations": 5.37}, "cations": {"La": {"anions_around": 6.444, "median_bond_angstrom": 2.476}, "Nb": {"anions_around": 5.429, "median_bond_angstrom": 1.942}}, "largest_force_left_ev_angstrom": 0.048, "structure_from_learned_potential": {"lattice_angstrom": [[11.681, 0.0, 0.0], [0.0, 11.681, 0.0], [0.0, 0.0, 11.681]], "sites_fractional": [["La", 0.8399, 0.0448, 0.8191], ["O", 0.946, 0.6979, 0.382], ["O", 0.9428, 0.5291, 0.6004], ["La", 0.0618, 0.528, 0.9828], ["Nb", 0.3132, 0.627, 0.4717], ["O", 0.1703, 0.1546, 0.0792], ["La", 0.8304, 0.6955, 0.5911], ["O", 0.9982, 0.3224, 0.0288], ["O", 0.7338, 0.7121, 0.0127], ["O", 0.9554, 0.2112, 0.7467], ["O", 0.7691, 0.8915, 0.6646], ["La", 0.8448, 0.3641, 0.6707], ["O", 0.3897, 0.828, 0.8752], ["O", 0.4979, 0.3119, 0.7861], ["Nb", 0.332, 0.0962, 0.7035], ["La", 0.2776, 0.287, 0.4717], ["O", 0.844, 0.069, 0.0274], ["La", 0.3289, 0.4614, 0.2185], ["La", 0.1076, 0.2061, 0.867], ["O", 0.3248, 0.4905, 0.5602], ["O", 0.4272, 0.3483, 0.3456], ["La", 0.5788, 0.8528, 0.7523], ["O", 0.3978, 0.1609, 0.5691], ["O", 0.1995, 0.6938, 0.5732], ["O", 0.8531, 0.029, 0.3872], ["O", 0.6658, 0.6239, 0.5166], ["O", 0.2114, 0.5784, 0.358], ["La", 0.1945, 0.9004, 0.4957], ["La", 0.1878, 0.8788, 0.8803], ["Nb", 0.1048, 0.2789, 0.1505], ["La", 0.6262, 0.4676, 0.3974], ["O", 0.1397, 0.4031, 0.8409], ["O", 0.5081, 0.6246, 0.8973], ["O", 0.6367, 0.2363, 0.3983], ["La", 0.5581, 0.498, 0.7202], ["O", 0.8367, 0.4571, 0.3162], ["O", 0.5649, 0.8324, 0.2018], ["La", 0.0117, 0.4755, 0.4123], ["La", 0.5324, 0.6732, 0.0944], ["La", 0.7947, 0.3127, 0.0002], ["O", 0.4948, 0.0417, 0.7317], ["O", 0.1785, 0.0963, 0.4602], ["O", 0.9765, 0.9028, 0.5218], ["La", 0.5453, 0.1347, 0.9033], ["O", 0.2056, 0.6789, 0.8455], ["O", 0.6619, 0.956, 0.8921], ["O", 0.1984, 0.1899, 0.6834], ["O", 0.8545, 0.5159, 0.0239], ["O", 0.7021, 0.2899, 0.1641], ["La", 0.3489, 0.3568, 0.9148], ["La", 0.8184, 0.2367, 0.3227], ["O", 0.324, 0.1395, 0.8637], ["O", 0.7899, 0.116, 0.6042], ["O", 0.9081, 0.301, 0.4873], ["O", 0.7685, 0.8268, 0.4347], ["O", 0.3414, 0.7897, 0.4127], ["O", 0.14, 0.858, 0.063], ["La", 0.7004, 0.9367, 0.092], ["Nb", 0.7883, 0.6123, 0.8925], ["La", 0.8393, 0.6243, 0.1976], ["La", 0.0124, 0.0057, 0.1118], ["O", 0.1166, 0.3673, 0.5464], ["O", 0.1616, 0.3425, 0.2919], ["O", 0.4572, 0.5954, 0.3931], ["O", 0.4484, 0.3495, 0.0837], ["O", 0.4398, 0.6976, 0.6779], ["O", 0.2034, 0.3999, 0.0727], ["O", 0.3496, 0.509, 0.791], ["O", 0.9353, 0.6373, 0.8418], ["O", 0.6602, 0.3841, 0.5945], ["O", 0.7057, 0.6767, 0.7629], ["La", 0.1878, 0.7375, 0.209], ["La", 0.5651, 0.7691, 0.387], ["La", 0.1557, 0.5161, 0.6819], ["Nb", 0.7608, 0.9775, 0.5215], ["O", 0.6434, 0.6095, 0.2496], ["O", 0.5668, 0.0785, 0.0893], ["O", 0.3413, 0.6404, 0.1276], ["O", 0.7243, 0.2029, 0.845], ["O", 0.038, 0.013, 0.8913], ["O", 0.9906, 0.1868, 0.2217], ["La", 0.0233, 0.156, 0.5551], ["La", 0.5267, 0.2193, 0.2209], ["O", 0.8731, 0.8614, 0.2079], ["La", 0.5911, 0.194, 0.5917], ["O", 0.7379, 0.4619, 0.8372], ["Nb", 0.9332, 0.8569, 0.3627], ["Nb", 0.3715, 0.6727, 0.8204], ["O", 0.6103, 0.9865, 0.5023], ["O", 0.084, 0.8924, 0.3109], ["O", 0.0468, 0.6077, 0.1616], ["O", 0.2585, 0.9549, 0.6866]]}, "structure_after_r2scan": {"lattice_angstrom": [[11.339, -0.14, -0.184], [-0.14, 11.763, 0.424], [-0.184, 0.424, 12.08]], "sites_fractional": [["La", 0.8468, 0.0497, 0.8145], ["O", 0.9518, 0.6949, 0.3483], ["O", 0.9672, 0.5141, 0.6207], ["La", 0.0508, 0.5357, 0.9731], ["Nb", 0.3203, 0.6246, 0.4748], ["O", 0.1911, 0.1754, 0.0651], ["La", 0.8514, 0.6774, 0.6364], ["O", 0.0024, 0.3274, 0.0245], ["O", 0.7042, 0.6909, 0.0057], ["O", 0.9652, 0.2212, 0.7351], ["O", 0.7971, 0.8767, 0.69], ["La", 0.8032, 0.3566, 0.671], ["O", 0.4236, 0.8153, 0.899], ["O", 0.4834, 0.3368, 0.8103], ["Nb", 0.3034, 0.0819, 0.666], ["La", 0.3054, 0.3131, 0.4555], ["O", 0.8525, 0.0935, 0.017], ["La", 0.3525, 0.4831, 0.2087], ["La", 0.1254, 0.2081, 0.8611], ["O", 0.3462, 0.4724, 0.5616], ["O", 0.4697, 0.3747, 0.3422], ["La", 0.5772, 0.8602, 0.7404], ["O", 0.3857, 0.1501, 0.5333], ["O", 0.2005, 0.6568, 0.5741], ["O", 0.872, 0.0145, 0.4021], ["O", 0.726, 0.5442, 0.5687], ["O", 0.2314, 0.5586, 0.3623], ["La", 0.1682, 0.8642, 0.5275], ["La", 0.22, 0.9088, 0.904], ["Nb", 0.1258, 0.2868, 0.1415], ["La", 0.6381, 0.4815, 0.4029], ["O", 0.1524, 0.4058, 0.8521], ["O", 0.4256, 0.5911, 0.9591], ["O", 0.6393, 0.1672, 0.3646], ["La", 0.5322, 0.4977, 0.683], ["O", 0.8237, 0.4672, 0.306], ["O", 0.559, 0.8803, 0.1934], ["La", 0.9821, 0.49, 0.4289], ["La", 0.5114, 0.7282, 0.0797], ["La", 0.7938, 0.3, 0.9954], ["O", 0.4773, 0.0443, 0.7017], ["O", 0.1769, 0.0587, 0.5414], ["O", 0.9573, 0.8496, 0.5352], ["La", 0.5318, 0.1505, 0.8573], ["O", 0.1986, 0.7047, 0.8598], ["O", 0.6634, 0.9686, 0.8836], ["O", 0.2125, 0.2221, 0.6747], ["O", 0.8409, 0.5069, 0.02], ["O", 0.7194, 0.2757, 0.1665], ["La", 0.3591, 0.4011, 0.9315], ["La", 0.8274, 0.2244, 0.3216], ["O", 0.3038, 0.0939, 0.8358], ["O", 0.8058, 0.0917, 0.5978], ["O", 0.8721, 0.3149, 0.4895], ["O", 0.7641, 0.8105, 0.4326], ["O", 0.3207, 0.7817, 0.4147], ["O", 0.1634, 0.8871, 0.0874], ["La", 0.6927, 0.9776, 0.0753], ["Nb", 0.7598, 0.5979, 0.8923], ["La", 0.8265, 0.6243, 0.1769], ["La", 0.0245, 0.0195, 0.1117], ["O", 0.1147, 0.3573, 0.5012], ["O", 0.2264, 0.3107, 0.2691], ["O", 0.4919, 0.6222, 0.4648], ["O", 0.4578, 0.3724, 0.0987], ["O", 0.4368, 0.7194, 0.6986], ["O", 0.2008, 0.4346, 0.0817], ["O", 0.342, 0.528, 0.7729], ["O", 0.9061, 0.64, 0.8354], ["O", 0.6098, 0.3417, 0.5836], ["O", 0.6734, 0.6688, 0.7654], ["La", 0.1687, 0.7423, 0.2263], ["La", 0.5604, 0.7951, 0.3673], ["La", 0.1674, 0.466, 0.6705], ["Nb", 0.7935, 0.9441, 0.5404], ["O", 0.6251, 0.6416, 0.2576], ["O", 0.5692, 0.1265, 0.0454], ["O", 0.3499, 0.6819, 0.1775], ["O", 0.7301, 0.2098, 0.8153], ["O", 0.0466, 0.0196, 0.9023], ["O", 0.0101, 0.1955, 0.2217], ["La", 0.0245, 0.1829, 0.5607], ["La", 0.5263, 0.2227, 0.2036], ["O", 0.865, 0.8826, 0.2004], ["La", 0.5888, 0.1512, 0.5455], ["O", 0.7201, 0.453, 0.836], ["Nb", 0.9169, 0.8531, 0.351], ["Nb", 0.3563, 0.6772, 0.8319], ["O", 0.6251, 0.9386, 0.5346], ["O", 0.0774, 0.8979, 0.3308], ["O", 0.0325, 0.6318, 0.1308], ["O", 0.2536, 0.9267, 0.6999]]}, "run_times": ["r²SCAN and HSE06 on the channel's crystal in our DFT code (4 atoms): 11 s on 16 vCPUs (Intel Xeon).", "melt, quench and vibrations of the glass with PET-MAD, 6 runs (92 atoms): 1,123 to 1,785 s each on 4 vCPUs (AMD EPYC, Intel Xeon).", "r²SCAN relaxation of the glass in our DFT code, 6 runs (92 atoms): 192 to 1,268 s each on 16 vCPUs (AMD EPYC, Intel Xeon).", "levels of the glass in our DFT code, once with HSE06 and twice with dielectric-dependent PBE0, 6 runs (92 atoms): 231 to 415 s each on 16 vCPUs (AMD EPYC, Intel Xeon).", "melt and quench of the insulator on the channel with PET-MAD, 10 runs (274 atoms): 575 to 4,287 s each on 16 vCPUs (AMD EPYC, Intel Xeon).", "r²SCAN relaxation of the stack in our DFT code, 10 runs (364 atoms): 432 to 1,181 s each on 16 vCPUs (AMD EPYC, Intel Xeon)."]}